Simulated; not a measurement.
{"formula": "CaVO3", "space_group": "Pnma", "property": "pair of antisites", "of": {"defect": "Ca and V on each other's sites", "charge": 0}, "method": {"name": "r²SCAN+U (U = 1 eV on V) supercell, relaxed in a fixed cell", "program": "dft", "known_error": "It wasn't checked against measurement; in seven tests a larger cell changed it by up to 0.34 eV, and may change it by more where the two atoms aren't neighbours or leave their sites."}, "notes": ["Those differ slightly, which adds to the error of any difference between the runs, and can by itself fail a check.", "Two nearby atoms of unlike elements, from among Ca and V, were exchanged in an antiferromagnetic supercell of 80 atoms that repeats every 10.6 Å, and all atoms were relaxed in the fixed cell.", "Only the neutral defect was calculated, though in a crystal with a gap a charged one may cost less.", "The remaining notes are on the crystal's structure and ground state.", "r²SCAN+U can choose the wrong magnetic order, or give one to a crystal that really has none.", "A U can give moments to a compound with one d electron that really has none, as it does the metal SrVO₃, and VO₂, whose ions really pair."], "caution": "Some of these results are doubtful; see the notes after them.", "structure": {"cell": {"a": 5.302, "b": 7.669, "c": 5.296}, "sites": [["Ca", "4c", 0.036, 0.25, 0.4961], ["V", "4a", 0, 0, 0], ["O", "4c", 0.4851, 0.25, 0.5677], ["O", "8d", 0.2183, 0.5343, 0.7011]], "relaxed_in": "r²SCAN+U (U = 1 eV on V)", "starting_structure": "a calculated one from the Materials Project"}, "values": {"energy_to_exchange_two_nearby_atoms_eV": 2.97}, "ground_state": {"method": "r²SCAN+U", "program": "dft", "energy_above_hull_meV_per_atom": 0, "magnetic_order": "antiferromagnetic"}, "notes_on_the_results": {"notes": ["The cheapest pair is Ca–V (3.43 Å), whose exchange takes 2.97 eV.", "The mean distance to the atoms that were nearest to each site goes from 2.37 to 2.01 Å with V on Ca's site (4 O, which end at 1.94 to 2.11 Å) and from 1.93 to 2.20 Å with Ca on V's site (6 O). The distances that shorten by 0.4 Å or more, to under 3.6 Å, are 1 O–V from 2.41 to 1.99 Å, 1 O–V from 2.62 to 2.17 Å, 1 O–V from 3.96 to 3.43 Å, 1 O–O from 3.31 to 2.78 Å, 1 O–O from 3.89 to 3.23 Å, 1 O–O from 4.32 to 3.30 Å and 1 more, which may include new bonds. One O atom moves by 0.7 Å.", "The exchanged atoms' moments: V +1.5 μB, against +0.8 on its own site. Each is counted in a sphere whose size follows the atom's shortest bond, so part of a change can come from that. The crystal's gap in r²SCAN+U is 0.34 eV, and the swap leaves 1.0 electrons in it, about 0.2 eV above the valence band.", "With a U, electrons can settle in several states. Those beside the swap weren't fully searched, and no start moved an electron between atoms, so a lower state may have been missed.", "The swap is set against the supercell relaxed without it, which lies 0.16 eV under the undistorted crystal. A learned potential (PET-OMat) gave DFT its first guesses, and found no other low minimum by pushing the atoms around this pair, leaving aside any in which it goes back. Also relaxed: Ca–V (3.26 Å), 0.08 eV higher; Ca–V (3.29 Å) from a pushed guess, 0.21 eV higher; Ca–V (3.12 Å) from a pushed guess, 0.26 eV higher; Ca–V (3.29 Å) from its first guess, 0.28 eV higher; Ca–V (3.12 Å) from its first guess, 0.29 eV higher."]}, "run_times": {"this_property": ["The learned potential PET-OMat, relaxations of a supercell with an antisite pair (80 atoms, 4 defect positions): 60 s on 16 vCPUs (AMD EPYC).", "r²SCAN+U relaxation in a fixed cell, 11 runs (80 atoms, 16 k-points, spin-polarised): from 3.9 min (6 steps) to 16 min (10 steps) on 16 vCPUs, summing to 90 min.", "r²SCAN+U single point, 10 runs (spin-polarised): from 10 s (20 atoms, 64 k-points) to 7.1 min (80 atoms, 48 k-points) on 16 vCPUs (AMD EPYC), summing to 29 min.", "r²SCAN+U single point (80 atoms, 16 k-points, spin-polarised): 7.7 min on 16 vCPUs (AMD EPYC).", "Together these used 34 vCPU-hours.", "Its runs, timed or not, include those on the perfect crystal."]}}